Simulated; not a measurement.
{"material": "amorphous Hf₆₇Ti₃₃ oxide", "family": "amorphous high-κ oxides", "design": {"base": "Hf", "second": "Ti", "second_percent": 33, "third": null, "third_percent": 0, "fourth": null, "fourth_percent": 0, "nitrogen": 0}, "nominal_atomic_percent": {"Hf": 22.33, "O": 66.67, "Ti": 11.0}, "method": "The learned potential PET-MAD-S 1.6 cooled 6 melts of about 100 atoms (starting temperature 3800 to 4400 K) at 90 to 250 K/ps, with its pressure corrected to DFT's, to 45% of their starting temperature, and then to 300 K in a few ps. r²SCAN+rVV10 then relaxed each glass's atoms and volume at 0 K. Springs kept the hot anions from pairing. So fast a quench leaves more disorder than a real glass has, and the composition may really crystallise or unmix. VASP then calculated the cells in r²SCAN+rVV10 at one k-point, without spin. A cell counts as relaxed if no force is over 0.15 eV/Å. A learned potential proposes how the ions follow a strain or a field, and directions in which it slides are pinned. That can leave one cell's modulus a fifth too high. The moduli are Voigt's averages, an upper bound. Neighbours are counted within 1.32 times the cation's usual distance to its three nearest anions, and their means are over the cations. The mean bond length averages each kind of bond's median. The formation energy is from the elements' crystals and molecules, whose runs had their own cutoff and k-meshes, with no correction. The electrons' responses are plain r²SCAN's. The spectrum is of independent electrons on a finer mesh, with the empty bands raised by HSE06's shift. Tauc's line is fitted where α is 30,000 to 200,000 per cm, and no gap is given where it ends well below the cells' lowest transitions. The index is at 633 nm, from ε∞ in a finite field, with that spectrum's dispersion.", "check_against_measurements": {"summary": "Against measurements on dense films and bulk glasses of oxides and oxynitrides, this method's mean error, and its root-mean-square error in a change, were: density 1% low and 5% (45 cases); Young's modulus 18% low and 21% (29 cases); index 1% high and 3% (34 cases); dielectric constant κ 3% low and 37% (76 cases); Tauc gap 13% low and 23% (31 cases, and 1 with no value). Over amorphous materials of all sorts, they were 1% high and 2% for 50 bond lengths, and 1% high and 13% for 53 coordination numbers. No formation energy or thermal conductivity was compared.", "properties": {"density": {"bar": "met", "least_change_taken_as_resolved": "12%"}, "Young's modulus": {"bar": "missed, with an error in a change of 21% (23% among films), against a bar of 11% and 64% for predicting no change", "least_change_taken_as_resolved": "26%"}, "refractive index": {"bar": "missed, with an error in a change of 4.1% among films, against a bar of 3.5% and 19% for predicting no change", "least_change_taken_as_resolved": "7%"}, "dielectric constant κ": {"bar": "missed, with an error in a change of 37% (45% among films), against a bar of 15% and 90% for predicting no change", "least_change_taken_as_resolved": "57%"}, "Tauc gap": {"bar": "missed, with an error in a change of 23%, against a bar of 9% and 39% for predicting no change", "least_change_taken_as_resolved": "26%"}, "mean bond length": {"bar": "missed, with an error in a change of 2.7% among films, against a bar of 2% and 22% for predicting no change", "least_change_taken_as_resolved": "4%"}, "mean coordination number": {"bar": "missed, with an error in a change of 13% (15% among films), against a bar of 10% and 69% for predicting no change", "least_change_taken_as_resolved": "17%"}}}, "density_g_per_cm3": {"mean": 7.797, "standard_error": 0.066, "cells": 6}, "youngs_modulus_gpa": {"mean": 145.887, "standard_error": 6.355, "cells": 5}, "refractive_index": {"mean": 2.188, "standard_error": 0.007, "cells": 4}, "static_dielectric_constant": {"mean": 22.255, "standard_error": 1.097, "cells": 4}, "tauc_gap_ev": {"mean": 4.284, "standard_error": 0.097, "cells": 4}, "mean_coordination": {"mean": 6.235, "standard_error": 0.064, "cells": 6}, "mean_bond_length_angstrom": {"mean": 2.06, "standard_error": 0.003, "cells": 6}, "formation_energy_ev_per_atom": {"mean": -3.588, "standard_error": 0.008, "cells": 6}, "reuss_lower_bound_on_youngs_modulus_gpa": 130.476, "neighbours": {"Hf": {"O": {"number": 6.59, "median_distance_angstrom": 2.112}}, "O": {"Hf": {"number": 2.208, "median_distance_angstrom": 2.112}, "Ti": {"number": 0.91, "median_distance_angstrom": 1.933}}, "Ti": {"O": {"number": 5.515, "median_distance_angstrom": 1.933}}}, "spectrum": {"note": "Near and below the gap it includes the defect states that so fast a quench leaves.", "photon_energy_ev": [3.3, 3.8, 4.3, 4.8, 5.3, 5.8, 6.3, 6.8, 7.3], "epsilon_2": [0.0, 0.0, 0.073, 0.551, 1.864, 2.827, 3.329, 3.704, 4.332]}, "notes_on_the_results": {"remarks": ["1 of the 6 melts showed Bragg peaks at first, and ended amorphous only when cooled again, faster.", "Cell 1 gave no elastic constants. They came out unstable, which this method's noise can cause.", "HSE06's highest filled and lowest empty levels at Γ, which may be a defect's, lie 4.00, 4.42, 3.99, 4.09 eV apart in the cells. It puts the six levels on each side of the gap 1.21 eV further apart, on average, than r²SCAN does.", "Tauc's line is fitted to the cells' mean r²SCAN spectrum of independent electrons, raised by that much, where α is 30,000 to 200,000 cm⁻¹. α first reaches 10,000 cm⁻¹ at 4.45 eV and 100,000 cm⁻¹ at 5.05 eV.", "The cells' own indices are 2.179, 2.187, 2.179, 2.208, and those cells' mean density is 7.725 g/cm³."]}, "run_times": ["melt and quench on the learned potential PET-MAD-S 1.6 (with VASP's single points, to correct its pressure), 6 runs (99 to 102 atoms): 4,919 to 9,639 s each on 4 vCPUs (AMD EPYC, Intel Xeon).", "r²SCAN+rVV10 relaxation in VASP, 6 runs (99 to 102 atoms): 336 to 1,054 s each on 16 vCPUs (AMD EPYC, Intel Xeon).", "r²SCAN response to a field in VASP, 4 runs (99 to 102 atoms): 1,313 to 2,227 s each on 16 vCPUs (AMD EPYC, Intel Xeon).", "r²SCAN+rVV10 force constants in VASP, 4 runs (99 to 102 atoms): 646 to 1,865 s each on 16 vCPUs (AMD EPYC, Intel Xeon).", "r²SCAN+rVV10 elastic constants in VASP, with no result: 1,605 s on 16 vCPUs (AMD EPYC).", "HSE06 levels in VASP, 4 runs (99 to 102 atoms): 171 to 482 s each on 16 vCPUs (AMD EPYC, Intel Xeon).", "r²SCAN optical spectrum in VASP, 4 runs (99 to 102 atoms): 770 to 988 s each on 16 vCPUs (AMD EPYC).", "r²SCAN+rVV10 elastic constants in VASP, 5 runs (99 to 102 atoms): 1,239 to 2,542 s each on 16 vCPUs (Intel Xeon)."]}